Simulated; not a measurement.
{"formula": "C18H18N2", "space_group": "P-1", "property": "refractive index and optical absorption", "method": {"name": "r²SCAN+rVV10 by independent particles, moved to HSE06's gap, without excitons, local fields, phonons or spin–orbit coupling", "program": "dft", "known_error": "In our tests on three crystals of molecules or rare-gas atoms the refractive index was 6 to 9% too high, partly because their relaxed cells are denser than the measured ones."}, "notes": ["Local fields, which are strong in a molecule or a molecular ion, would lower the index most along its bonds, and can halve the birefringence.", "The onsets rest on HSE06's gap, which is too narrow in such crystals, and leave out excitons, which lower a real edge and so take back much of that error, or reverse it. In our two tests, that gap lay 0.3 and 0.4 eV above the measured edge of absorption.", "Coordinates of k are in the reciprocal axes of the conventional cell.", "The remaining notes are on the crystal's structure and ground state.", "In a crystal of molecules, the gap in r²SCAN+rVV10 was typically 35 to 45% narrower than by G₀W₀ in our tests."], "values": {"refractive_index_at_long_wavelengths": 1.83, "electronic_permittivity": 3.33, "refractive_index_at_589_nm": 1.9, "refractive_index_at_589_nm_by_polarisation": {"at 44° from c": 1.63, "at 30° from a": 1.85, "at 49° from b": 2.17}, "birefringence_at_long_wavelengths": 0.44, "birefringence_at_589_nm": 0.537, "abbe_number": 14, "onset_of_direct_absorption_at_1_per_μm_eV": 3.52, "onset_above_band_gap_eV": 0.08, "onset_of_direct_absorption_at_10_per_μm_eV": 3.77, "direct_absorption_at_589_nm_per_μm": 0, "efficiency_of_an_ideal_solar_cell_0.5_μm_thick_by_direct_absorption_percent": 1.1}, "structure": {"cell": {"a": 6.051, "b": 6.231, "c": 9.466, "alpha": 101.47, "beta": 100.55, "gamma": 92.02}, "sites": [["C", "2i", 0.0445, 0.3437, 0.3839], ["C", "2i", 0.0924, 0.1832, 0.2664], ["C", "2i", 0.1255, 0.7059, 0.5411], ["C", "2i", 0.1383, 0.0468, 0.168], ["C", "2i", 0.1708, 0.5488, 0.4248], ["C", "2i", 0.2588, 0.9235, 0.5861], ["C", "2i", 0.2865, 0.469, 0.9289], ["C", "2i", 0.354, 0.5985, 0.3462], ["C", "2i", 0.4131, 0.2932, 0.9532], ["H", "2i", 0.1123, 0.4425, 0.8704], ["H", "2i", 0.1817, 0.9278, 0.0806], ["H", "2i", 0.173, 0.0455, 0.6513], ["H", "2i", 0.2877, 0.9847, 0.4903], ["H", "2i", 0.3122, 0.7321, 0.2887], ["H", "2i", 0.3411, 0.1249, 0.9142], ["H", "2i", 0.3822, 0.4553, 0.2665], ["H", "2i", 0.4248, 0.9098, 0.652], ["H", "2i", 0.5128, 0.653, 0.4234], ["N", "2i", 0.3728, 0.6764, 0.9756]], "relaxed_in": "r²SCAN+rVV10", "starting_structure": "a measured one from the Crystallography Open Database"}, "ground_state": {"method": "r²SCAN+rVV10", "program": "dft", "energy_above_hull_meV_per_atom": 254, "magnetic_order": "none"}, "notes_on_the_results": {"notes": ["Every transition is moved up by 0.83 eV, which makes the least direct gap 3.51 eV, as in HSE06. The band gap in HSE06 is 3.44 eV, and without phonons nothing is absorbed between the two.", "The transition across r²SCAN+rVV10's least direct gap, at the zone-boundary point k = (0, 0, 0.5), is forbidden or nearly so: its Kane energy 2|p|²/m is under 0.01 eV. The first transition at that point whose mean Kane energy is 1 eV or more lies 0.21 eV higher.", "Some polarisation reaches 1 per μm at 3.51 eV, and at 4.25 eV all of them do, a spread of 0.74 eV. The first polarisation lies at 46° from c and the last at 52° from c, 89° apart.", "Up to 11 eV, the mean ε₂, smoothed by 0.1 eV, has 5 peaks, of which the lowest in energy and the most prominent are 3.6 at 4.3 eV, 3.2 at 5.6 eV, 2.0 at 7.0 eV and 3.3 at 7.9 eV.", "The remaining notes are on the crystal's structure and ground state.", "Its volume ends 8% smaller than in the measured structure from which it began. The calculation leaves out thermal and zero-point expansion."]}, "run_times": {"this_property": ["HSE06 single point with band energies (38 atoms, 36 k-points, bands at 6 k-points): 23 s on 16 vCPUs (AMD EPYC).", "r²SCAN+rVV10 single point with independent-particle optics (38 atoms, 60 k-points, 137 bands, k·p interpolation between the k-points): 28 s on 16 vCPUs (AMD EPYC).", "r²SCAN+rVV10 single point with independent-particle optics (38 atoms, 60 k-points, 1 k-point for the optics, 53 empty bands): 18 s on 16 vCPUs (AMD EPYC).", "Together these used 18 vCPU-minutes."]}}